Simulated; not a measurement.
{"formula": "LiAcNp2N4", "space_group": "Cmcm", "property": "Bader charges", "method": {"name": "r²SCAN, with Bader's analysis of the density", "program": "our DFT code", "known_error": "In our tests on over 100 crystals, our DFT code's and VASP's mean charges of an element differed by 0.01 e in the median, and by about 0.3 e at most, in perchlorates, where our DFT code's match a calculation with all the electrons."}, "notes": ["Sites are numbered by element in the order of the structure's list, and are given only where an element's atoms differ by 0.05 e or more.", "A Bader charge is not an oxidation state: in a salt it's usually smaller, and in an alloy it also counts how the atoms share the space.", "Our own script averages the atoms' charges, and gives any maximum of the density on a bond between two like atoms of a non-metal or metalloid to those atoms.", "Electrons between the atoms, as in an electride, count as an atom's unless the density has a maximum there.", "The values leave out spin–orbit coupling.", "The remaining notes are on the crystal's structure and ground state.", "A partly filled 5f shell has several states in r²SCAN, and a calculation can end in one that is up to 0.1 eV per atom above the lowest, with another gap and another ranking of the magnetic orders. In our tests, r²SCAN's volumes for metals with moments on uranium, plutonium or americium ran from 6% too small to 15% too large.", "The ground state's moments on neptunium are the spins alone, without the orbital moments that spin–orbit coupling brings. The real moments on neptunium, and their order, may be quite different, and in many such metals they vanish.", "DFT can miss strong correlation in the 5f bands of neptunium, so the real states at the Fermi level may be quite different.", "r²SCAN can give a metal moments that are too large, or that the real one lacks, and can choose the wrong order."], "caution": "The crystal's structure or ground state is in some doubt; see the notes after the results.", "structure": {"cell": {"a": 3.578, "b": 11.611, "c": 11.487}, "sites": [["Li", "4c", 0, 0.1673, 0.25], ["Ac", "4c", 0, 0.8957, 0.25], ["Np", "8f", 0, 0.3683, 0.5583], ["N", "4a", 0, 0, 0], ["N", "4c", 0, 0.5674, 0.25], ["N", "8f", 0, 0.2635, 0.1079]], "relaxed_in": "r²SCAN", "starting_structure": "a calculated one from the Alexandria database"}, "values": {"mean_charges_e": {"Li": 0.84, "Ac": 1.97, "Np": 2.06, "N": -1.73}, "charges_of_unlike_sites_e": {"N1": -1.69, "N2": -1.79, "N3": -1.73}, "mean_basin_volumes_Å3": {"Li": 2.8, "Ac": 22.4, "Np": 17.2, "N": 14.9}}, "ground_state": {"method": "r²SCAN", "program": "our DFT code", "energy_above_hull_meV_per_atom": 0, "magnetic_order": "antiferromagnetic"}, "notes_on_the_results": {"notes": ["The remaining notes are on the crystal's structure and ground state.", "The ground state's bands, in r²SCAN, touch or overlap only slightly, and that functional can close a real gap.", "Spin–orbit coupling takes the ground state's density of states at the Fermi level from 0.10 to 0.13 per eV per atom."]}, "run_times": {"this_property": ["Our DFT code, r²SCAN single point with Bader charges (32 atoms, 180 k-points, spin-polarised): 2.7 min on 16 vCPUs (Intel Xeon)."]}}